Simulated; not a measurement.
{"formula": "Sc3GaAl3", "space_group": "Imm2", "property": "Bader charges", "method": {"name": "r²SCAN, with Bader's analysis of the density", "program": "our DFT code", "known_error": "In our tests on over 100 crystals, our DFT code's and VASP's mean charges of an element differed by 0.01 e in the median, and by about 0.3 e at most, in perchlorates, where our DFT code's match a calculation with all the electrons."}, "notes": ["Sites are numbered by element in the order of the structure's list, and are given only where an element's atoms differ by 0.05 e or more.", "A Bader charge is not an oxidation state: in a salt it's usually smaller, and in an alloy it also counts how the atoms share the space.", "Our own script averages the atoms' charges, and gives any maximum of the density on a bond between two like atoms of a non-metal or metalloid to those atoms.", "Electrons between the atoms, as in an electride, count as an atom's unless the density has a maximum there.", "The remaining notes are on the crystal's structure and ground state.", "r²SCAN can give a metal moments that are too large, or that the real one lacks, and can choose the wrong order."], "caution": "The crystal's structure or ground state is in some doubt; see the notes after the results.", "structure": {"cell": {"a": 3.295, "b": 4.341, "c": 18.678}, "sites": [["Sc", "2a", 0, 0, 0], ["Sc", "2a", 0, 0, 0.396], ["Sc", "2b", 0, 0.5, 0.1966], ["Ga", "2b", 0, 0.5, 0.63], ["Al", "2a", 0, 0, 0.5556], ["Al", "2a", 0, 0, 0.8395], ["Al", "2b", 0, 0.5, 0.7642]], "relaxed_in": "r²SCAN", "starting_structure": "a calculated one from the Alexandria database"}, "values": {"mean_charges_e": {"Sc": 1.3, "Ga": -1.92, "Al": -0.66}, "charges_of_unlike_sites_e": {"Sc1": 1.25, "Sc2": 1.26, "Sc3": 1.4, "Al1": -0.48, "Al2": -1.09, "Al3": -0.41}, "mean_basin_volumes_Å3": {"Sc": 13.2, "Ga": 26.9, "Al": 22.4}}, "ground_state": {"method": "r²SCAN", "program": "our DFT code", "energy_above_hull_meV_per_atom": 65, "magnetic_order": "ferromagnetic", "kind_of_order_is_decided_in_this_method": false}, "notes_on_the_results": {"notes": ["The remaining notes are on the crystal's structure and ground state.", "The magnetic order is undecided, since the lowest states are too close to rank with confidence."]}, "run_times": {"this_property": ["Our DFT code, r²SCAN single point with Bader charges (7 atoms, 720 k-points, spin-polarised): 37 s on 16 vCPUs (AMD EPYC)."]}}